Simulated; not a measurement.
{"material": "amorphous Ni₆₆Si₂₇P₇", "nominal_atomic_percent": {"Ni": 66.0, "P": 7.0, "Si": 27.0}, "how_its_cells_were_made": "The learned potential PET-MAD-S 1.6 cooled 6 melts of about 100 atoms (starting temperature 1400 to 2000 K) at 16 to 22 K/ps, with its pressure corrected to DFT's, to 45% of their starting temperature, and then to 300 K in a few ps. VASP, in r²SCAN at one k-point, without spin, then relaxed each glass's atoms and volume at 0 K. So fast a quench leaves more disorder than a real glass has, and the composition may really crystallise or unmix.", "cells": 6, "density": {"method": "The volume that VASP's r²SCAN gave after the learned potential's quench.", "known_error": "Against 31 measured amorphous metals it was 3% high on average, and its root-mean-square error in a change was 9%.", "g_per_cm3": 7.25}, "resistivity": {"method": "Calculated by the Kubo–Greenwood formula, in r²SCAN without spin, by our plane-wave PAW DFT code, at 500 eV on a shifted 3×3×3 mesh. The formula's delta function is broadened to a half-width of 0.1 eV at 1/e of its height. The cells' conductivities are averaged over the axes and then over the cells. The structure is VASP's relaxed one, with no thermal motion, so the temperature enters only by the Fermi function. Spin–orbit coupling, localisation beyond the cell, and a real sample's impurities, voids and surfaces are left out.", "known_error": "It narrowly missed our bar on 93 measured amorphous metals with under 40% of Mn, Fe and Co. It was about 10% low on average, and the root-mean-square error of the logarithm was 26% (32% among films), against 53% for one constant. By a split made afterwards, the 71 that are based on transition metals give 21% against 28%, with 83% of clearly different pairs in the right order, where our bar is 85%. All ten that measure over 300 µΩ cm came out at 0.4 to 0.7 of that. Only one of the 93 held nitrogen, and none was a boride or phosphide of an early transition metal.", "numerical_tests": "In tests on other cells, a 4×4×4 mesh moved seven resistivities by −2 to +7%. In PBEsol, 200 atoms moved three glasses' by about 1%, and raised a better conductor's by 19%. Our own sum on VASP's matrix elements agreed within 3% in three cells, in r²SCAN and PBEsol.", "cautions": ["Some of these results are doubtful; see the notes after them."], "at_300_k_microohm_cm": 158.0, "its_standard_error_over_the_cells": 4.0, "by_cell_microohm_cm": {"1": 157.0, "2": 162.0, "3": 165.0, "4": 145.0, "5": 173.0, "6": 148.0}, "at_other_broadenings_microohm_cm": {"0.05 eV": 178.0, "0.2 eV": 158.0, "0.4 eV": 165.0}, "notes_on_the_results": {"cautions": ["In cell 4, Bragg reflections are stronger than in most of our glasses, and such partial order can lower the resistivity.", "In cells 2, 3, 4 and 6, the program found no broadening at which the conductivity is level at 300 K.", "Among the checked alloys that were calculated at 100 to 200 µΩ cm, one constant did as well as this method (22%), so a small difference from another such alloy may not be real."]}}, "thermal_conductivity": {"method": "The electrons' part is from the same Kubo–Greenwood sums, in r²SCAN without spin, by our plane-wave PAW DFT code. The vibrations' part is by the harmonic theory of Allen and Feldman, in r²SCAN without spin, by our plane-wave PAW DFT code. That relaxed the atoms of cells 1 and 2 again, and found the force constants by perturbation theory, at 500 eV and Γ with the levels smeared by 0.2 eV. They were interpolated to 4×4×4 wavevectors, and the theory's delta function was given a standard deviation of 0.69 to 0.73 meV. The structure is frozen at every temperature. Anharmonicity and the long free paths of sound waves are left out.", "known_error": "It failed our check on 17 totals from laboratories, with a root-mean-square error of the logarithm of 44%, against 42% for a guess from one resistivity for all. Without one paper's three Fe–Sn films, whose values are indirect, those are 27 and 39%. By a split made afterwards, the seven non-magnetic ones, all bulk glasses of Zr or Pd, give 9 and 15%, but are too few to judge by. The electrons' part has the resistivity's error. In five non-magnetic glasses the vibrations' part was 0.4 to 0.8 of what the measured total leaves after the Wiedemann–Franz law. Only room temperature was compared.", "total_at_300_k_w_per_m_k": 5.44, "electrons_part_at_300_k_w_per_m_k": 4.65, "their_lorenz_number_v2_per_k2": 2.44e-08, "vibrations_part_at_300_k_w_per_m_k": 0.79, "total_by_temperature_w_per_m_k": {"100 K": 2.11, "150 K": 3.01, "200 K": 3.84, "250 K": 4.64, "300 K": 5.44, "400 K": 7.0, "500 K": 8.55, "600 K": 10.1}}, "thermopower": {"method": "The same Kubo–Greenwood sums, in r²SCAN without spin, by our plane-wave PAW DFT code.", "known_error": "It isn't converged in the mesh or the broadening, and halving or doubling that flipped its sign in about a third of 270 alloys. In three papers' nine glasses, eight of them based on Ca or Ga, its sign was right, and its root-mean-square error was 4 µV/K, against 6 for guessing zero. It didn't follow their changes with composition.", "at_300_k_microvolt_per_k": -1.1, "its_standard_error_over_the_cells": 2.0, "at_other_broadenings_microvolt_per_k": {"0.05 eV": -0.5, "0.2 eV": -0.1}}, "density_of_states": {"method": "Our sums over the same levels, in r²SCAN without spin, by our plane-wave PAW DFT code, each broadened by exp(−x²/s²) with s = 0.15 eV, and counting both spins.", "known_error": "It wasn't checked against measurements. A measured Sommerfeld coefficient is larger than the bare one, by the electrons' coupling to vibrations and spins.", "at_the_fermi_level_per_ev_and_atom": 0.43, "bare_sommerfeld_coefficient_mj_per_k2_and_mole_of_atoms": 1.0, "by_depth_below_the_fermi_level_per_ev_and_atom": {"0.5 eV": 0.74, "1 eV": 1.54, "1.5 eV": 2.05, "2 eV": 1.82, "2.5 eV": 1.55, "3 eV": 1.65, "3.5 eV": 1.39, "4 eV": 0.85, "4.5 eV": 0.72, "5 eV": 0.54, "5.5 eV": 0.43, "6 eV": 0.36, "6.5 eV": 0.32, "7 eV": 0.3, "7.5 eV": 0.23, "8 eV": 0.02}}, "thermodynamics": {"method": "Our harmonic sums over the modes of cells 1 and 2, in r²SCAN without spin, by our plane-wave PAW DFT code, at constant volume and with no part for electrons or spins.", "known_error": "They weren't checked against measurements. They leave out anharmonicity, expansion, the glass transition and the configurational entropy.", "heat_capacity_j_per_g_k": {"100 K": 0.243, "150 K": 0.343, "200 K": 0.401, "250 K": 0.435, "300 K": 0.456, "400 K": 0.48, "500 K": 0.492, "600 K": 0.499}, "vibrational_entropy_at_300_k_j_per_k_and_mole_of_atoms": 27.0, "zero_point_energy_mev_per_atom": 43.4}, "run_times": ["r²SCAN ground state and Kubo–Greenwood sums in our DFT code, 6 runs (98 to 102 atoms): 149 to 188 s each on 16 vCPUs (AMD EPYC).", "r²SCAN relaxation, perturbation theory and Allen–Feldman sums in our DFT code, 2 runs (98 to 102 atoms): 513 to 591 s each on 16 vCPUs (AMD EPYC)."]}